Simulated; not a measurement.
{"formula": "Ru2Zn6Ge", "space_group": "C2/m", "property": "relaxed structure and formation energy", "method": {"name": "r²SCAN", "program": "dft", "known_error": "On alloys and other crystals with few anions or none in our tests, it missed measured formation enthalpies by 0.05 eV per atom and volumes by 1.5% on average. Its competing phases and elements may have used any of our builds. Put on one zero, their energies agreed within 0.13 meV per atom in nine of ten, but about one magnetic run in fifty ended in another state."}, "notes": ["A learned potential took the relaxation's first steps, and DFT finished it. No distortion of lower symmetry was looked for, except any that an order of spins or orbitals brings, so the crystal may be unstable against one.", "The hull is built from a list of measured and predicted phases of these elements, in the same method. Most of those were relaxed by a learned potential and then loosely by DFT, which in a few left the potential's cell as it was.", "In our tests the cohesive energies of 22 transition metals missed by 0.4 eV per atom on average, and a compound carries its elements' errors in proportion.", "The states at the Fermi level are averaged over about 0.1 eV.", "A label such as Zn1 counts that element's sites, in the structure's order.", "The formation energy is relative to hcp Ru, hcp Zn and diamond Ge.", "Our list of phases has no other structure of this formula, so none was compared."], "structure": {"cell": {"a": 12.128, "b": 3.743, "c": 5.847, "beta": 110.28}, "sites": [["Ru", "4i", 0.4529, 0, 0.7172], ["Zn", "4i", 0.1056, 0, 0.6449], ["Zn", "4i", 0.2293, 0, 0.3456], ["Zn", "4i", 0.3237, 0, -0.0006], ["Ge", "2a", 0, 0, 0]], "relaxed_in": "r²SCAN", "before_relaxation": {"source": "a calculated one from the Alexandria database", "space_group": "C2/m", "cell": {"a": 12.337, "b": 3.798, "c": 5.902, "beta": 110.61}, "sites": [["Ru", "4i", 0.4517, 0, 0.7168], ["Zn", "4i", 0.1047, 0, 0.6444], ["Zn", "4i", 0.2282, 0, 0.3457], ["Zn", "4i", 0.3244, 0, 0.0009], ["Ge", "2a", 0, 0, 0]]}}, "values": {"formation_energy_eV_per_atom": -0.099, "energy_above_hull_meV_per_atom": 97, "cohesive_energy_eV_per_atom": 2.91, "band_gap_eV": 0.0, "states_at_fermi_level_per_eV_per_atom": 0.39, "unenhanced_sommerfeld_coefficient_mJ_per_K2_per_mol_of_atoms": 0.92, "density_g_per_cm3": 8.9, "volume_Å3_per_atom": 13.83, "magnetic_order": "none", "dimensions_of_bonding": 3, "is_polar": false, "nearest_neighbours_Å": {"Ru–Ge": 2.43, "Zn–Zn": 2.53}, "neighbours": {"Ru": "2 Ge at 2.43 Å, 9 Zn at 2.64 to 2.83 Å and 2 Ru at 3.10 and 3.13 Å", "Zn1": "7 Zn at 2.53 to 2.74 Å, 4 Ru (2 at 2.73 and 2 at 2.77 Å) and 1 Ge at 2.79 Å [cuboctahedron]", "Zn2": "8 Zn at 2.53 to 2.73 Å, 1 Ge at 2.81 Å and 3 Ru (2 at 2.82 and 1 at 2.83 Å) [cuboctahedron]", "Zn3": "8 Zn at 2.59 to 2.74 Å, 2 Ru at 2.64 Å and 2 Ge at 2.84 Å [cuboctahedron]", "Ge": "4 Ru at 2.43 Å and 8 Zn (2 at 2.79, 2 at 2.81 and 4 at 2.84 Å) [cuboctahedron]"}, "shortest_distances_of_other_pairs_Å": {"Ge–Ge": 3.74}, "lowest_mixture_of_other_formulas": [{"formula": "RuZn6", "space_group": "Fm-3m", "share_of_atoms": 0.518, "formation_energy_eV_per_atom": -0.162, "structure_is_from": "OQMD"}, {"formula": "RuZn3", "space_group": "I4/mmm", "share_of_atoms": 0.296, "formation_energy_eV_per_atom": -0.175, "structure_is_from": "the Materials Project"}, {"formula": "Ru2Ge3", "space_group": "Pbcn", "share_of_atoms": 0.185, "formation_energy_eV_per_atom": -0.326, "structure_is_from": "the Materials Project"}], "energy_above_that_mixture_meV_per_atom": 97}, "notes_on_the_results": {"notes": ["No lower state came from starting with parallel or opposed spins."]}, "run_times": {"relaxation_and_ground_state": ["The learned potential PET-MAD, first guess at the structure, which DFT may not use (9 atoms): 12 s on 4 vCPUs (Intel Xeon).", "r²SCAN single point, 4 runs (9 atoms): from 8 s (270 k-points, light settings) to 12 s (72 k-points, spin-polarised) on 4 vCPUs (AMD EPYC), summing to 37 s.", "r²SCAN single point, 9 runs: from 7 s (9 atoms, 270 k-points, spin-polarised, light settings) to 15 s (18 atoms, 144 k-points, spin-polarised, light settings) on 16 vCPUs (AMD EPYC), summing to 98 s.", "r²SCAN relaxation, 2 runs (9 atoms): 15 s (320 k-points, 7 steps) and 20 s (784 k-points, 5 steps) on 16 vCPUs (AMD EPYC).", "r²SCAN single point with band energies (9 atoms, 432 k-points, bands at 488 k-points): 17 s on 16 vCPUs (AMD EPYC).", "Together these used 43 vCPU-minutes."]}}